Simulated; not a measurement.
{"series": "recombinative desorption, as the crystal changes (reaction: H* + H* → H₂(g); face: (001)-2×1; cover of the other sites: H; strain: that of growth on Si; at the two atoms of one dimer (Si–H and Si–H))", "what_changes": "the crystal", "about": "These values are gathered from the members' own records, and the series may have further members that aren't given here. A pair of members is compared in the methods that have both. The methods disagree on it if two put it in opposite orders, each by more than any stated margin, and it's otherwise too close to tell if one is within that margin. Signs are counted likewise. A percentage is null where the mean size is within the margin. Agreement between methods doesn't show that they're right.", "quantities": [{"quantity": "the barrier from the lowest earlier minimum on the surface to the saddle, in eV", "methods_and_checks": ["Plane-wave PAW DFT on slabs in the DFT code, with no zero-point terms. A learned potential proposed the structures, r²SCAN+rVV10 converged them, and any other method is a single point on those. This sort of step missed our check against measurements. Against 6 measured barriers to the desorption of H₂ from Si, Ge and diamond, and of HCl and HBr from Ge, with zero-point terms added and the lowest of our mechanisms for each, r²SCAN+rVV10 was off by 0.33 eV on average (15% of their mean size), and too high in 4. On the same structures the error was 0.34 eV (15%) in HSE06-D3(BJ), 0.43 eV (19%) in rev-vdW-DF2, 0.49 eV (21%) in RPBE. Of 8 differences over 0.3 eV between those cases, r²SCAN+rVV10 had the right sign in 8, and was off by 0.63 eV (39%) on average. Most of the references rest on desorption peaks with an assumed prefactor, and are uncertain by about 15%. The largest misses, on diamond, are each for one mechanism. RPBE has no dispersion term, so can put a state that dispersion binds, as it does a large adsorbed molecule, far too high. The methods' agreement is therefore also counted without it. A value “on a cluster” is a hybrid's on the slab, corrected to the named method on a cluster that is cut from it, and so isn't independent of that hybrid's."], "members": [{"member": "Si", "r²SCAN+rVV10": 2.69, "CCSD(T) on a cluster": 2.88, "HSE06-D3(BJ)": 2.65, "rev-vdW-DF2": 2.52, "RPBE": 2.54, "ωB97M-V on a cluster": 2.86}, {"member": "Si₀.₂₅Ge₀.₇₅", "r²SCAN+rVV10": 2.67, "HSE06-D3(BJ)": 2.63, "rev-vdW-DF2": 2.45, "RPBE": 2.47, "ωB97M-V on a cluster": 2.87}, {"member": "Si₀.₅Ge₀.₅", "r²SCAN+rVV10": 2.67, "CCSD(T) on a cluster": 2.93, "HSE06-D3(BJ)": 2.64, "rev-vdW-DF2": 2.48, "RPBE": 2.49, "ωB97M-V": 2.93}, {"member": "Si₀.₇₅Ge₀.₂₅", "r²SCAN+rVV10": 2.68, "CCSD(T) on a cluster": 2.93, "HSE06-D3(BJ)": 2.64, "rev-vdW-DF2": 2.5, "RPBE": 2.52, "ωB97M-V": 2.92}], "agreement": {"margin": 0.03, "all methods but CCSD(T) on a cluster and RPBE and ωB97M-V on a cluster": {"on_each_member's_sign": {"agree": 4, "disagree": 0}, "on_each_pair's_order": {"agree": 0, "disagree": 0, "too_close_to_tell": 6}}, "all methods": {"on_each_member's_sign": {"agree": 4, "disagree": 0}, "on_each_pair's_order": {"agree": 0, "disagree": 1, "too_close_to_tell": 5}}, "HSE06-D3(BJ) against r²SCAN+rVV10": {"on_each_member's_sign": {"agree": 4, "disagree": 0}, "on_each_pair's_order": {"agree": 0, "disagree": 0, "too_close_to_tell": 6}, "mean_difference": -0.0375, "mean_absolute_difference_as_percent_of_the_mean_size": 1.4, "mean_absolute_difference_in_changes_between_members_as_percent_of_their_mean_size": null}, "rev-vdW-DF2 against r²SCAN+rVV10": {"on_each_member's_sign": {"agree": 4, "disagree": 0}, "on_each_pair's_order": {"agree": 0, "disagree": 0, "too_close_to_tell": 6}, "mean_difference": -0.19, "mean_absolute_difference_as_percent_of_the_mean_size": 7.1, "mean_absolute_difference_in_changes_between_members_as_percent_of_their_mean_size": null}, "ωB97M-V against r²SCAN+rVV10": {"on_each_member's_sign": {"agree": 2, "disagree": 0}, "on_each_pair's_order": {"agree": 0, "disagree": 0, "too_close_to_tell": 1}, "mean_difference": 0.25, "mean_absolute_difference_as_percent_of_the_mean_size": 9.3, "mean_absolute_difference_in_changes_between_members_as_percent_of_their_mean_size": null}, "RPBE against r²SCAN+rVV10": {"on_each_member's_sign": {"agree": 4, "disagree": 0}, "on_each_pair's_order": {"agree": 0, "disagree": 0, "too_close_to_tell": 6}, "mean_difference": -0.172, "mean_absolute_difference_as_percent_of_the_mean_size": 6.4, "mean_absolute_difference_in_changes_between_members_as_percent_of_their_mean_size": null}, "CCSD(T) on a cluster against r²SCAN+rVV10": {"on_each_member's_sign": {"agree": 3, "disagree": 0}, "on_each_pair's_order": {"agree": 0, "disagree": 0, "too_close_to_tell": 3}, "mean_difference": 0.233, "mean_absolute_difference_as_percent_of_the_mean_size": 8.7, "mean_absolute_difference_in_changes_between_members_as_percent_of_their_mean_size": null}, "ωB97M-V on a cluster against r²SCAN+rVV10": {"on_each_member's_sign": {"agree": 2, "disagree": 0}, "on_each_pair's_order": {"agree": 0, "disagree": 0, "too_close_to_tell": 1}, "mean_difference": 0.185, "mean_absolute_difference_as_percent_of_the_mean_size": 6.9, "mean_absolute_difference_in_changes_between_members_as_percent_of_their_mean_size": null}}}, {"quantity": "the largest rise on the whole way from the reactants to the products, any desorption included, in eV", "methods_and_checks": ["Plane-wave PAW DFT on slabs in the DFT code, with no zero-point terms. A learned potential proposed the structures, r²SCAN+rVV10 converged them, and any other method is a single point on those. This sort of step missed our check against measurements. Against 6 measured barriers to the desorption of H₂ from Si, Ge and diamond, and of HCl and HBr from Ge, with zero-point terms added and the lowest of our mechanisms for each, r²SCAN+rVV10 was off by 0.33 eV on average (15% of their mean size), and too high in 4. On the same structures the error was 0.34 eV (15%) in HSE06-D3(BJ), 0.43 eV (19%) in rev-vdW-DF2, 0.49 eV (21%) in RPBE. Of 8 differences over 0.3 eV between those cases, r²SCAN+rVV10 had the right sign in 8, and was off by 0.63 eV (39%) on average. Most of the references rest on desorption peaks with an assumed prefactor, and are uncertain by about 15%. The largest misses, on diamond, are each for one mechanism. RPBE has no dispersion term, so can put a state that dispersion binds, as it does a large adsorbed molecule, far too high. The methods' agreement is therefore also counted without it. A value “on a cluster” is a hybrid's on the slab, corrected to the named method on a cluster that is cut from it, and so isn't independent of that hybrid's."], "members": [{"member": "Si", "r²SCAN+rVV10": 2.69, "CCSD(T) on a cluster": 2.88, "HSE06-D3(BJ)": 2.65, "rev-vdW-DF2": 2.52, "RPBE": 2.54, "ωB97M-V on a cluster": 2.86}, {"member": "Si₀.₂₅Ge₀.₇₅", "r²SCAN+rVV10": 2.67, "HSE06-D3(BJ)": 2.63, "rev-vdW-DF2": 2.45, "RPBE": 2.47, "ωB97M-V on a cluster": 2.87}, {"member": "Si₀.₅Ge₀.₅", "r²SCAN+rVV10": 2.67, "CCSD(T) on a cluster": 2.93, "HSE06-D3(BJ)": 2.64, "rev-vdW-DF2": 2.48, "RPBE": 2.49, "ωB97M-V": 2.93}, {"member": "Si₀.₇₅Ge₀.₂₅", "r²SCAN+rVV10": 2.68, "CCSD(T) on a cluster": 2.93, "HSE06-D3(BJ)": 2.64, "rev-vdW-DF2": 2.5, "RPBE": 2.52, "ωB97M-V": 2.92}], "agreement": {"margin": 0.03, "all methods but CCSD(T) on a cluster and RPBE and ωB97M-V on a cluster": {"on_each_member's_sign": {"agree": 4, "disagree": 0}, "on_each_pair's_order": {"agree": 0, "disagree": 0, "too_close_to_tell": 6}}, "all methods": {"on_each_member's_sign": {"agree": 4, "disagree": 0}, "on_each_pair's_order": {"agree": 0, "disagree": 1, "too_close_to_tell": 5}}, "HSE06-D3(BJ) against r²SCAN+rVV10": {"on_each_member's_sign": {"agree": 4, "disagree": 0}, "on_each_pair's_order": {"agree": 0, "disagree": 0, "too_close_to_tell": 6}, "mean_difference": -0.0375, "mean_absolute_difference_as_percent_of_the_mean_size": 1.4, "mean_absolute_difference_in_changes_between_members_as_percent_of_their_mean_size": null}, "rev-vdW-DF2 against r²SCAN+rVV10": {"on_each_member's_sign": {"agree": 4, "disagree": 0}, "on_each_pair's_order": {"agree": 0, "disagree": 0, "too_close_to_tell": 6}, "mean_difference": -0.19, "mean_absolute_difference_as_percent_of_the_mean_size": 7.1, "mean_absolute_difference_in_changes_between_members_as_percent_of_their_mean_size": null}, "ωB97M-V against r²SCAN+rVV10": {"on_each_member's_sign": {"agree": 2, "disagree": 0}, "on_each_pair's_order": {"agree": 0, "disagree": 0, "too_close_to_tell": 1}, "mean_difference": 0.25, "mean_absolute_difference_as_percent_of_the_mean_size": 9.3, "mean_absolute_difference_in_changes_between_members_as_percent_of_their_mean_size": null}, "RPBE against r²SCAN+rVV10": {"on_each_member's_sign": {"agree": 4, "disagree": 0}, "on_each_pair's_order": {"agree": 0, "disagree": 0, "too_close_to_tell": 6}, "mean_difference": -0.172, "mean_absolute_difference_as_percent_of_the_mean_size": 6.4, "mean_absolute_difference_in_changes_between_members_as_percent_of_their_mean_size": null}, "CCSD(T) on a cluster against r²SCAN+rVV10": {"on_each_member's_sign": {"agree": 3, "disagree": 0}, "on_each_pair's_order": {"agree": 0, "disagree": 0, "too_close_to_tell": 3}, "mean_difference": 0.233, "mean_absolute_difference_as_percent_of_the_mean_size": 8.7, "mean_absolute_difference_in_changes_between_members_as_percent_of_their_mean_size": null}, "ωB97M-V on a cluster against r²SCAN+rVV10": {"on_each_member's_sign": {"agree": 2, "disagree": 0}, "on_each_pair's_order": {"agree": 0, "disagree": 0, "too_close_to_tell": 1}, "mean_difference": 0.185, "mean_absolute_difference_as_percent_of_the_mean_size": 6.9, "mean_absolute_difference_in_changes_between_members_as_percent_of_their_mean_size": null}}}, {"quantity": "the reaction energy, in eV", "methods_and_checks": ["Plane-wave PAW DFT on slabs in the DFT code, with no zero-point terms. A learned potential proposed the structures, r²SCAN+rVV10 converged them, and any other method is a single point on those. This sort of step missed our check against measurements. Against 6 measured barriers to the desorption of H₂ from Si, Ge and diamond, and of HCl and HBr from Ge, with zero-point terms added and the lowest of our mechanisms for each, r²SCAN+rVV10 was off by 0.33 eV on average (15% of their mean size), and too high in 4. On the same structures the error was 0.34 eV (15%) in HSE06-D3(BJ), 0.43 eV (19%) in rev-vdW-DF2, 0.49 eV (21%) in RPBE. Of 8 differences over 0.3 eV between those cases, r²SCAN+rVV10 had the right sign in 8, and was off by 0.63 eV (39%) on average. Most of the references rest on desorption peaks with an assumed prefactor, and are uncertain by about 15%. The largest misses, on diamond, are each for one mechanism. RPBE has no dispersion term, so can put a state that dispersion binds, as it does a large adsorbed molecule, far too high. The methods' agreement is therefore also counted without it. A value “on a cluster” is a hybrid's on the slab, corrected to the named method on a cluster that is cut from it, and so isn't independent of that hybrid's."], "members": [{"member": "Si", "r²SCAN+rVV10": 2.23, "CCSD(T) on a cluster": 2.19, "HSE06-D3(BJ)": 2.2, "rev-vdW-DF2": 1.97, "RPBE": 1.85, "ωB97M-V on a cluster": 2.31}, {"member": "Si₀.₂₅Ge₀.₇₅", "r²SCAN+rVV10": 2.17, "HSE06-D3(BJ)": 2.15, "rev-vdW-DF2": 1.83, "RPBE": 1.7, "ωB97M-V on a cluster": 2.26}, {"member": "Si₀.₅Ge₀.₅", "r²SCAN+rVV10": 2.17, "CCSD(T) on a cluster": 2.23, "HSE06-D3(BJ)": 2.14, "rev-vdW-DF2": 1.86, "RPBE": 1.73, "ωB97M-V": 2.33}, {"member": "Si₀.₇₅Ge₀.₂₅", "r²SCAN+rVV10": 2.18, "CCSD(T) on a cluster": 2.23, "HSE06-D3(BJ)": 2.16, "rev-vdW-DF2": 1.91, "RPBE": 1.79, "ωB97M-V": 2.34}], "agreement": {"margin": 0.03, "all methods but CCSD(T) on a cluster and RPBE and ωB97M-V on a cluster": {"on_each_member's_sign": {"agree": 4, "disagree": 0}, "on_each_pair's_order": {"agree": 3, "disagree": 0, "too_close_to_tell": 3}}, "all methods": {"on_each_member's_sign": {"agree": 4, "disagree": 0}, "on_each_pair's_order": {"agree": 1, "disagree": 2, "too_close_to_tell": 3}}, "HSE06-D3(BJ) against r²SCAN+rVV10": {"on_each_member's_sign": {"agree": 4, "disagree": 0}, "on_each_pair's_order": {"agree": 3, "disagree": 0, "too_close_to_tell": 3}, "mean_difference": -0.025, "mean_absolute_difference_as_percent_of_the_mean_size": 1.1, "mean_absolute_difference_in_changes_between_members_as_percent_of_their_mean_size": 21.1}, "rev-vdW-DF2 against r²SCAN+rVV10": {"on_each_member's_sign": {"agree": 4, "disagree": 0}, "on_each_pair's_order": {"agree": 3, "disagree": 0, "too_close_to_tell": 3}, "mean_difference": -0.295, "mean_absolute_difference_as_percent_of_the_mean_size": 13.5, "mean_absolute_difference_in_changes_between_members_as_percent_of_their_mean_size": 147.4}, "ωB97M-V against r²SCAN+rVV10": {"on_each_member's_sign": {"agree": 2, "disagree": 0}, "on_each_pair's_order": {"agree": 0, "disagree": 0, "too_close_to_tell": 1}, "mean_difference": 0.16, "mean_absolute_difference_as_percent_of_the_mean_size": 7.4, "mean_absolute_difference_in_changes_between_members_as_percent_of_their_mean_size": null}, "RPBE against r²SCAN+rVV10": {"on_each_member's_sign": {"agree": 4, "disagree": 0}, "on_each_pair's_order": {"agree": 3, "disagree": 0, "too_close_to_tell": 3}, "mean_difference": -0.42, "mean_absolute_difference_as_percent_of_the_mean_size": 19.2, "mean_absolute_difference_in_changes_between_members_as_percent_of_their_mean_size": 168.4}, "CCSD(T) on a cluster against r²SCAN+rVV10": {"on_each_member's_sign": {"agree": 3, "disagree": 0}, "on_each_pair's_order": {"agree": 0, "disagree": 2, "too_close_to_tell": 1}, "mean_difference": 0.0233, "mean_absolute_difference_as_percent_of_the_mean_size": 2.3, "mean_absolute_difference_in_changes_between_members_as_percent_of_their_mean_size": 166.7}, "ωB97M-V on a cluster against r²SCAN+rVV10": {"on_each_member's_sign": {"agree": 2, "disagree": 0}, "on_each_pair's_order": {"agree": 1, "disagree": 0}, "mean_difference": 0.085, "mean_absolute_difference_as_percent_of_the_mean_size": 3.9, "mean_absolute_difference_in_changes_between_members_as_percent_of_their_mean_size": 16.7}}}]}